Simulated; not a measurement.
{"formula": "BaNd2CuO5", "space_group": "P4/mbm", "property": "the electronic and static permittivities, Born charges and optical vibrations at Γ", "method": {"name": "the dielectric response, starting from the crystal as relaxed in PBE+D3", "program": "our DFT code", "run_in": "PBE+D3", "as_run": ["Our DFT code calculated the response to a field and the vibrations at Γ by perturbation theory in PBE+D3, for the relaxed crystal, in its magnetic order."], "by_quantity": ["birefringence: PBE+D3, of the electrons alone, at long wavelengths; in size", "refractive index: PBE+D3, of the electrons alone, at long wavelengths"], "in_general": "Perturbation theory gives the electronic permittivity and, except in most magnets, the Born charges. Where it can't take the ground state's functional, another stands in. Harmonic vibrations give the ions' part. Against measurements, r²SCAN's electronic permittivity was typically 5% off (HSE06's 2%), at worst 31% high or 66% low, and the top frequency 3%. Across 120 crystals, r²SCAN's static permittivity was typically 4% off below 20, and 21% above. Our DFT code gives the electrons' response and force constants. A repeat uses VASP. Our own scripts take slopes where runs give only forces or Berry phases, impose symmetry and sum rules, find the modes, and apply Gonze and Lee's formulas.", "caveats": ["In our tests r²SCAN's ε∞ was 7% above measurement in GaAs, but 29% in Cu₂O, whose band edge has d states.", "Our PAW files hold the 4f electrons of Nd in the core, as those of a trivalent ion, so its 4f moments and levels are left out unless a method treats that shell by name."]}, "notes": ["Our DFT code calculated the response to a field and the vibrations at Γ by perturbation theory in PBE+D3, for the relaxed crystal, in its magnetic order."], "caution": "Some of these results are doubtful; see the notes after them.", "values": {"electronic_permittivity": 5.6, "static_permittivity": 23.3, "refractive_index": 2.367, "birefringence": 0.125, "lowest_optical_vibration_at_Γ_in_cm⁻¹": 84, "highest_vibration_at_Γ_without_the_longitudinal_shift_in_cm⁻¹": 632, "highest_vibration_at_Γ_with_the_longitudinal_shift_in_cm⁻¹": 632}, "structure": {"cell": {"a": 6.71, "c": 5.832}, "sites": [["Ba", "2a", 0, 0, 0], ["Nd", "4h", 0.1722, 0.6722, 0.5], ["Cu", "2d", 0, 0.5, 0], ["O", "2b", 0, 0, 0.5], ["O", "8k", 0.3602, 0.8602, 0.2417]], "relaxed_in": "PBE+D3", "starting_structure": "a measured one from the Crystallography Open Database"}, "notes_on_the_results": {"notes": ["Electronic permittivity ε∞, with the ions held: 5.40 in the plane of a and b and 6.00 along c, with a mean of 5.60. Well below the gap and above the vibrations, the mean gives a refractive index of 2.367, and the birefringence is 0.125, with the higher index for a field along c. In PBE+D3, whose gaps are usually too narrow, the least direct gap is only 0.98 eV, so the index and the figures that follow from it may be too large. In our tests r²SCAN's ε∞ was 7% above measurement in GaAs, but 29% in Cu₂O, whose band edge has d states.", "Born charges in e, as means over directions: Ba +2.83, Nd +4.12 (principal values +3.81, +3.81 and +4.74), Cu +1.38 (principal values +0.10, +1.64 and +2.40), O1 −2.71 (principal values −3.01, −3.01 and −2.10), O2 −2.44 (principal values −3.11, −2.10 and −2.09).", "Static permittivity, with the ions free and the cell held: 23.1 in the plane of a and b and 23.6 along c, with a mean of 23.3. Of the 17.7 that the ions add to the mean, 3.34 comes from the vibration at 143 cm⁻¹ (kinetic energy 67% Cu, 17% O and 11% Nd), 3.15 from that at 98 cm⁻¹ (71% Ba and 13% O) and 3.14 from that at 234 cm⁻¹ (71% O and 27% Cu). The lowest vibration that adds 0.1 or more is at 91 cm⁻¹ (72% Ba and 25% Nd), and adds 0.92. The polar vibrations' mean frequency, weighted by what each adds and taken over inverse squares, is 150 cm⁻¹.", "Optical vibrations at Γ, without the longitudinal shift, run from 84 to 632 cm⁻¹, and number 51. The lowest one's kinetic energy is 92% Ba, and the highest one's 99% O. With the field that a long polar wave brings, the polar vibrations reach 618 cm⁻¹ at most, so the highest frequency is still the 632 of one that isn't polar."], "on_the_method": {"caveats": ["In PBE+D3, whose gaps are usually too narrow, the least direct gap is only 0.98 eV, so the index and the figures that follow from it may be too large."]}}, "run_times": {"this_calculation": ["Our DFT code, PBE+D3 DFPT Γ-point phonons, permittivity and Born charges with their ground state (36 atoms, 75 k-points, 144-point k-mesh for the field's response in a reduced basis, spin-polarised): 31 min on 32 vCPUs (AMD EPYC)."]}}